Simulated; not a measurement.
{"formula": "C8H10Li4O13", "space_group": "C222_1", "property": "electric field gradients and quadrupole couplings", "method": {"name": "r²SCAN+rVV10", "program": "dft", "known_error": "In our tests on 74 crystals, 83 quadrupole couplings of various elements lay typically 10% from the measured ones, and within 25% four times in five, though small ones can be far off."}, "notes": ["The gradients are for atoms at rest. Vzz is the tensor's principal value of largest size. A coupling is the size of eQVzz/h, for the isotope's tabulated quadrupole moment Q (Stone, IAEA, INDC(NDS)-0833, 2021). A site's number counts its element's sites in the structure's order.", "Our tests had no ²H. Where water or a CH₃, NH₃ or NH₄ group turns, a measured coupling is an average, and can be far smaller.", "The remaining notes are on the crystal's structure and ground state.", "The gap in r²SCAN+rVV10 is typically 20 to 30% too narrow, by our tests."], "caution": "Some of these results are doubtful; see the notes after them.", "values": {"sites": {"Li1": {"Vzz_1e21_V_per_m2": 0.18, "asymmetry": 0.38, "Vzz_axis": "at 80° to its shortest bond (to O)", "isotope": "7Li", "quadrupole_coupling_size_MHz": 0.175, "highest_NQR_line_MHz": 0.089}, "Li2": {"Vzz_1e21_V_per_m2": -0.108, "asymmetry": 0.59, "Vzz_axis": "at 49° to its shortest bond (to O)", "isotope": "7Li", "quadrupole_coupling_size_MHz": 0.105, "highest_NQR_line_MHz": 0.055}, "H1": {"Vzz_1e21_V_per_m2": 2.69, "asymmetry": 0.21, "isotope": "2H", "quadrupole_coupling_size_MHz": 0.186, "highest_NQR_line_MHz": 0.149}, "H2": {"Vzz_1e21_V_per_m2": 2.95, "asymmetry": 0.12, "isotope": "2H", "quadrupole_coupling_size_MHz": 0.204, "highest_NQR_line_MHz": 0.159}, "H3": {"Vzz_1e21_V_per_m2": 2.57, "asymmetry": 0.07, "isotope": "2H", "quadrupole_coupling_size_MHz": 0.177, "highest_NQR_line_MHz": 0.136}, "H4": {"Vzz_1e21_V_per_m2": 2.58, "asymmetry": 0.06, "isotope": "2H", "quadrupole_coupling_size_MHz": 0.178, "highest_NQR_line_MHz": 0.136}, "H5": {"Vzz_1e21_V_per_m2": 2.96, "asymmetry": 0.21, "isotope": "2H", "quadrupole_coupling_size_MHz": 0.204, "highest_NQR_line_MHz": 0.164}, "C1": {"Vzz_1e21_V_per_m2": 4.07, "asymmetry": 0.35}, "C2": {"Vzz_1e21_V_per_m2": 4.14, "asymmetry": 0.39}, "C3": {"Vzz_1e21_V_per_m2": 3.16, "asymmetry": 0.26}, "C4": {"Vzz_1e21_V_per_m2": 3.13, "asymmetry": 0.35}, "O1": {"Vzz_1e21_V_per_m2": -11.7, "asymmetry": 0.88, "isotope": "17O", "quadrupole_coupling_size_MHz": 7.21, "highest_NQR_line_MHz": 1.94}, "O2": {"Vzz_1e21_V_per_m2": -12.2, "asymmetry": 0.67, "isotope": "17O", "quadrupole_coupling_size_MHz": 7.54, "highest_NQR_line_MHz": 2.11}, "O3": {"Vzz_1e21_V_per_m2": -12.8, "asymmetry": 0.53, "isotope": "17O", "quadrupole_coupling_size_MHz": 7.93, "highest_NQR_line_MHz": 2.27}, "O4": {"Vzz_1e21_V_per_m2": 15.9, "asymmetry": 0.95, "isotope": "17O", "quadrupole_coupling_size_MHz": 9.82, "highest_NQR_line_MHz": 2.62}, "O5": {"Vzz_1e21_V_per_m2": -15.8, "asymmetry": 0.99, "isotope": "17O", "quadrupole_coupling_size_MHz": 9.77, "highest_NQR_line_MHz": 2.59}, "O6": {"Vzz_1e21_V_per_m2": -12.1, "asymmetry": 0.62, "isotope": "17O", "quadrupole_coupling_size_MHz": 7.47, "highest_NQR_line_MHz": 2.11}, "O7": {"Vzz_1e21_V_per_m2": -11.9, "asymmetry": 0.71, "isotope": "17O", "quadrupole_coupling_size_MHz": 7.36, "highest_NQR_line_MHz": 2.04}}}, "structure": {"cell": {"a": 5.538, "b": 9.275, "c": 24.371}, "sites": [["Li", "8c", 0.1646, 0.2378, 0.3043], ["Li", "8c", 0.2562, 0.2124, 0.5327], ["H", "8c", 0.0342, 0.439, 0.9374], ["H", "8c", 0.1177, 0.4249, 0.231], ["H", "8c", 0.1358, 0.4636, 0.6638], ["H", "8c", 0.2333, 0.0911, 0.9207], ["H", "8c", 0.2796, 0.2586, 0.1619], ["C", "8c", 0.0003, 0.033, 0.6765], ["C", "8c", 0.0458, 0.0614, 0.4408], ["C", "8c", 0.1849, 0.0599, 0.1468], ["C", "8c", 0.1971, 0.0242, 0.0847], ["O", "4b", 0, 0.3618, 0.25], ["O", "8c", 0.039, 0.1669, 0.8223], ["O", "8c", 0.0626, 0.177, 0.4674], ["O", "8c", 0.125, 0.3893, 0.5599], ["O", "8c", 0.1278, 0.207, 0.1533], ["O", "8c", 0.1813, 0.0287, 0.3029], ["O", "8c", 0.2174, 0.0252, 0.5682]], "relaxed_in": "r²SCAN+rVV10", "starting_structure": "a measured one from the Crystallography Open Database"}, "ground_state": {"method": "r²SCAN+rVV10", "program": "dft", "energy_above_hull_meV_per_atom": 118, "magnetic_order": "none"}, "notes_on_the_results": {"notes": ["Where the asymmetry is near 1, Vzz's sign and axis say little."]}, "run_times": {"this_property": ["r²SCAN+rVV10 single point with electric field gradients (70 atoms, 60 k-points): 30 s on 16 vCPUs (AMD EPYC)."]}}